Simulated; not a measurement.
{"formula": "ZnFe2O4", "space_group": "Fd-3m", "property": "a structure, formation energy and energy above competing phases from up to four learned potentials", "method": {"name": "a look by learned potentials, starting from the crystal as relaxed in r²SCAN+U (U = 2.5 eV on Fe)", "program": "UPET 0.3.1; MACE 0.3.16; ASE 3.30", "run_in": "the learned potential PET-OMATPES", "as_run": ["Learned potentials relaxed the crystal again, with its symmetry kept, so the structure and all values here come from their relaxations and not from DFT's. They give no moments and no gap. This is PET-OMATPES's structure."], "in_general": "Up to four learned potentials, and not DFT, relax the crystal, its elements and its likeliest competing phases: PET-MAD 1.6 and PET-OMATPES, which learned r²SCAN, and PET-OMat and MACE-MPA-0, which learned PBE. The first that suits it gives the values. None has dispersion or tells magnetic orders apart. For nine in ten dense, nonmagnetic crystals, volume was within 1% of r²SCAN's, and energy above competing phases within 25 meV per atom. ASE relaxes each structure, and our own scripts compare their energies. A gas is taken as a solid, with a fixed correction to r²SCAN's gas in the potentials that learned that functional."}, "notes": ["potential | learned from | space group | volume (Å³ per atom) | formation energy (eV per atom) | height above the lowest mixture (meV per atom) | height above the formula's lowest other listed structure (meV per atom)", "PET-OMATPES learned plain r²SCAN, with no Hubbard U and no fitted references, so its energies aren't on the scale of a ground state in r²SCAN+U.", "Fixed settings of the potentials' relaxations of a crystal and its competing phases, unless a run says otherwise: BFGS moves the atoms and the cell together, in steps of up to 0.15 Å, until the forces are under 0.003 eV/Å or ten energies in a row lie within 0.04 meV per atom. It stops after 300 steps, or fewer in a cell of over 20 atoms, and has then settled only if its energy moved by under 2 meV per atom in the last fifth of those steps."], "caution": "Some of these results are doubtful; see the notes after them.", "values": {"volume_in_a_learned_potential_at_its_own_relaxed_structure_in_Å³_per_atom": 10.72, "formation_energy_in_a_learned_potential_at_its_own_relaxed_structures_in_eV_per_atom": -1.619, "energy_above_competing_phases_in_a_learned_potential_at_its_own_relaxed_structures_in_meV_per_atom": -72}, "structure": {"origin_choice": 2, "cell": {"a": 8.449}, "sites": [["Zn", "8a", 0.125, 0.125, 0.125], ["Fe", "16d", 0.5, 0.5, 0.5], ["O", "32e", 0.26, 0.26, 0.26]], "relaxed_in": "r²SCAN+U (U = 2.5 eV on Fe)", "starting_structure": "a measured one from the Crystallography Open Database"}, "notes_on_the_results": {"notes": ["Learned potentials relaxed the crystal again, with its symmetry kept, so the structure and all values here come from their relaxations and not from DFT's. They give no moments and no gap. This is PET-OMATPES's structure.", "Relaxed ZnFe₂O₄: space group Fd-3m, 14 atoms in the primitive cell, 10.72 Å³ per atom, 5.33 g/cm³", "{\"group\": \"Fd-3m\", \"origin\": 2, \"cell\": {\"a\": 8.436}, \"sites\": [[\"Zn\", \"8a\", 0.125, 0.125, 0.125], [\"Fe\", \"16d\", 0.5, 0.5, 0.5], [\"O\", \"32e\", 0.2596, 0.2596, 0.2596]]}", "Neighbours: Zn has 4 O at 1.97 Å [ZnO₄ tetrahedron]. Fe has 6 O at 2.03 Å [FeO₆ octahedron, angles 85 to 95°]. O has 1 Zn at 1.97 Å and 3 Fe at 2.03 Å. The shortest Fe–Fe distance is 2.98 Å, Zn–Fe 3.50 Å and Zn–Zn 3.65 Å.", "PET-OMATPES | r²SCAN | Fd-3m | 10.72 | −1.619 | −72 | −8", "PET-OMat | PBE | Fd-3m | 11.12 | not given | not given | −11", "MACE-MPA-0 | PBE | Fd-3m | 11.36 | not given | not given | −11", "Each potential's energies are on its own scale. It relaxed the elements too, and the listed phases that were likeliest to compete: 4 compounds of other formulas and one other structure of this formula. In PET-OMATPES the energy above these competing phases is −72 meV per atom, which is the height above the mixture.", "PET-MAD is left out, since it learned from calculations without spin. PET-OMat and MACE-MPA-0 learned the oxides and fluorides of Fe with a Hubbard U and the metal without, so those energies can't be compared. Given the above, the following numbers count as no result, and can be far off. PET-MAD gave a volume of 9.42 Å³ per atom, a formation energy of −1.666 eV per atom, a height of 8 meV per atom above the lowest mixture and a height of −15 meV per atom above the formula's lowest other listed structure. PET-OMat gave a formation energy of −0.697 eV per atom and a height of −62 meV per atom above the lowest mixture. MACE-MPA-0 gave a formation energy of −0.634 eV per atom and a height of −93 meV per atom above the lowest mixture.", "In each potential, the lowest mixture is 71% Fe₂O₃ (from the Materials Project, space group R-3c) and 29% ZnO (from the Materials Project, space group P6_3mc), by atoms. In each potential, the formula's lowest other listed structure is ZnFe₂O₄ (from the Materials Project, space group R3m).", "Relaxing the crystal took 4 steps in PET-OMATPES (from PET-OMat's result), 4 steps in PET-OMat and 5 steps in MACE-MPA-0."]}, "run_times": {"this_calculation": ["The learned potentials MACE-MPA-0, PET-MAD, PET-OMat and PET-OMATPES, relaxation in each, 13 runs: from 20 s (2 atoms) to 77 s (70 atoms) on 4 vCPUs (AMD EPYC), summing to 6.8 min."]}}